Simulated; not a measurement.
{"formula": "RaF2", "space_group": "Fm-3m", "property": "orbital make-up of the electronic states", "method": {"name": "r²SCAN, with Löwdin's projections of the states", "program": "our DFT code", "known_error": "In our tests on 61 crystals, our DFT code and VASP agreed within 0.05 eV on a centre and 1 point on a share nine times in ten, but another choice of orbitals often changes a share by 10 to 60% of itself, and typically moves a centre by 0.1 eV, or by 0.3 for an early metal's d and 0.7 for a metal's p."}, "notes": ["Our DFT code projects the states on free atoms' orbitals, made orthogonal by Löwdin's method, and our own script averages over energy, so counts and shares are approximate.", "A shell's centre is the mean energy of the middle 80% of its filled states, over all its element's atoms, and its marks are the means around their 10% and 90% points. Its count includes its share of the bonds, so a formally empty shell has one too.", "What a shell has below the lowest energy that is counted, as in the 2s bands of N, O and F, is left out, so its count can be short.", "Energies are from the valence-band top, and states are counted down to −12 eV. A shell may have gaps between its marks, so its centre is a mean and needn't be a level. Weight in a distant band can pull a mark far out, and the centre too.", "The shares of the highest filled and the lowest empty state are means over any states that are degenerate with them. Those within 0.3 eV can differ, since a flatter band nearby can outweigh that state.", "The empty d shell of Ra is projected on for the shares, and not for the counts.", "The d shell of Ra is wide enough to take in part of the neighbours' states, so its weight in the filled states can be too high.", "The values leave out spin–orbit coupling.", "The remaining notes are on the crystal's structure and ground state.", "Nearly all the compounds of Ra from which the hull is built are copies of like elements' compounds, so a missing competing phase is likelier than usual.", "The gap of a halide in r²SCAN is typically 25 to 35% too narrow, by our tests.", "With spin–orbit coupling a gap in r²SCAN is usually too narrow, so it needn't be nearer the real one than the gap without."], "caution": "Some of these results are doubtful; see the notes after them.", "structure": {"cell": {"a": 6.391}, "sites": [["Ra", "4a", 0, 0, 0], ["F", "8c", 0.25, 0.25, 0.25]], "relaxed_in": "r²SCAN", "starting_structure": "a measured one from the Crystallography Open Database"}, "values": {"filled_shells": {"F 2p": {"electrons_per_atom": 5.8, "centre_eV": -0.57, "lower_mark_eV": -1.6, "upper_mark_eV": -0.1}}, "shares_within_0.3_eV_of_the_valence_band_top_percent": {"F 2p": 92, "Ra 6d": 1, "the rest": 7}, "shares_within_0.3_eV_of_the_conduction_band_bottom_percent": {"F 2p": 1, "the rest": 99}, "shares_of_the_highest_filled_state_percent": {"F 2p": 93, "the rest": 7}, "shares_of_the_lowest_empty_state_percent": {"the rest": 100}}, "ground_state": {"method": "r²SCAN", "program": "our DFT code", "energy_above_hull_meV_per_atom": 0, "magnetic_order": "none"}, "notes_on_the_results": {"notes": ["The rest of the states lies in shells that aren't named, such as most elements' outer s, or in no orbital, as between the atoms. At the conduction-band bottom it is so large that the named shells are a poor description. Most metals' empty p shells aren't projected on, so their neighbours' counts and shares take in part of that weight."]}, "run_times": {"this_property": ["Our DFT code, r²SCAN single point with density of states, 2 runs (3 atoms, 7×7×7 k-mesh, 15×15×15 k-mesh for the density of states): 6 s each on 4 vCPUs (AMD EPYC).", "Of these, the runs added for the analysis of the shells (methods run: r²SCAN) used 24 vCPU-seconds.", "Of these, the runs added for the analysis of the band edges (methods run: r²SCAN) used 24 vCPU-seconds.", "A calculation may also rest on runs that weren't added for it."]}}